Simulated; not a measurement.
{"formula": "NaNiPS4", "space_group": "I4/mcm", "property": "electric field gradients and quadrupole couplings", "method": {"name": "r²SCAN", "program": "our DFT code", "known_error": "In our tests on 74 crystals, 83 quadrupole couplings of various elements lay typically 10% from the measured ones, and within 25% four times in five, though small ones can be far off."}, "notes": ["The gradients are for atoms at rest. Vzz is the tensor's principal value of largest size. A coupling is the size of eQVzz/h, for the isotope's tabulated quadrupole moment Q (Stone, IAEA, INDC(NDS)-0833, 2021).", "The gradient at Ni is less sure than the known error says. In our repeats of gradients over 0.3 × 10²¹ V/m² that passed our other checks, our DFT code's and VASP's sizes differed by over a quarter at 17 of 48 sites of Ni and 12 of 44 of Ir, against 4% of all others."], "values": {"sites": {"Na": {"Vzz_1e21_V_per_m2": 0.27, "asymmetry": 0.0, "Vzz_axis": "along c", "isotope": "23Na", "quadrupole_coupling_size_MHz": 0.68, "highest_NQR_line_MHz": 0.34}, "Ni": {"Vzz_1e21_V_per_m2": -19.0, "asymmetry": 0.07, "isotope": "61Ni", "quadrupole_coupling_size_MHz": 74.6, "highest_NQR_line_MHz": 37.3}, "P": {"Vzz_1e21_V_per_m2": -0.96, "asymmetry": 0.0}, "S": {"Vzz_1e21_V_per_m2": 15.6, "asymmetry": 0.7, "isotope": "33S", "quadrupole_coupling_size_MHz": 26.3, "highest_NQR_line_MHz": 14.2}}}, "structure": {"cell": {"a": 7.324, "c": 11.822}, "sites": [["Na", "4a", 0, 0, 0.25], ["Ni", "4d", 0, 0.5, 0], ["P", "4b", 0, 0.5, 0.25], ["S", "16l", 0.1474, 0.6474, 0.1346]], "relaxed_in": "r²SCAN", "starting_structure": "a calculated one, made by putting other elements into a structure from the Materials Project or the Crystallography Open Database and relaxing it with the learned potential PET-OMat"}, "ground_state": {"method": "r²SCAN", "program": "our DFT code", "energy_above_hull_meV_per_atom": 15, "magnetic_order": "none"}, "notes_on_the_results": {"notes": ["The remaining notes are on the crystal's structure and ground state.", "At its size, the gap in r²SCAN is typically 20 to 40% too narrow, by our tests, and can be under half the real one."]}, "run_times": {"this_property": ["Our DFT code, r²SCAN single point with electric field gradients (14 atoms, 5×5×5 k-mesh): 15 s on 4 vCPUs (AMD EPYC)."]}}